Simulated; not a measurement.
{"formula": "PbTi4(PO4)6", "space_group": "R-3", "property": "spin–orbit splittings at the band edges", "method": {"name": "r²SCAN with spin–orbit coupling", "program": "dft", "known_error": "In our tests on 11 semiconductors with no atom heavier than tellurium, r²SCAN's split-off energies were typically 5% under the measured ones (in Carrier and Wei, arXiv:cond-mat/0403409), while its gaps are usually too narrow, and its spin splittings have had only one test against measurement (Sakano et al., arXiv:1205.3005)."}, "notes": ["The bands, and so the gap, were made self-consistent with spin–orbit coupling, with no atom moved.", "The crystal has an inversion, which with time reversal keeps every level twofold, so no band's spins are split.", "Coordinates of k are in the reciprocal axes of the conventional cell.", "The remaining notes are on the crystal's structure and ground state.", "In a wide-gap oxide of Ti, V, Nb, Ta, Mo or W, the gap in r²SCAN is typically 0 to 15% below the measured edge of absorption, by our tests."], "structure": {"cell": {"a": 8.339, "c": 22.755}, "sites": [["Pb", "3a", 0, 0, 0], ["Ti", "6c", 0, 0, 0.1497], ["Ti", "6c", 0, 0, 0.3544], ["P", "18f", 0.0025, 0.2848, 0.7482], ["O", "18f", 0.0114, 0.1878, 0.0916], ["O", "18f", 0.0171, 0.8205, 0.1945], ["O", "18f", 0.0693, 0.217, 0.3999], ["O", "18f", 0.0755, 0.2174, 0.6979]], "relaxed_in": "r²SCAN", "starting_structure": "a calculated one from the Materials Project"}, "values": {"r²SCAN_gap_without_the_coupling_eV": 3.35, "r²SCAN_gap_with_the_coupling_eV": 3.34, "valence_top_at": "zone-boundary point k = (0, 0, 1.5)", "conduction_bottom_at": "near k = (0.13, 0.33, 1.29)", "valence_spin_splitting_meV": 0, "valence_spin_splitting_coefficient_α_eV_Å": 0, "conduction_spin_splitting_meV": 0, "conduction_spin_splitting_coefficient_α_eV_Å": 0}, "ground_state": {"method": "r²SCAN", "program": "dft", "energy_above_hull_meV_per_atom": 0, "magnetic_order": "none"}, "notes_on_the_results": {"notes": ["Without the coupling, neither edge is a threefold level that lies clear of the other bands, so no split-off energy is given."]}, "run_times": {"this_property": ["r²SCAN+SOC single point with band energies (35 atoms, 25 k-points, with a search for the band edges over many further k-points): 31 s on 16 vCPUs (AMD EPYC)."]}}